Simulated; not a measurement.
{"formula": "LiIn5O8", "space_group": "F-43m", "property": "effective masses", "method": {"name": "r²SCAN without spin–orbit coupling or phonons, as the bare bands' conductivity masses, averaged over each edge's carriers at 300 K", "program": "The DFT code and BoltzTraP2 26.3.1", "known_error": "We have no test on bands as narrow as its holes', whose masses depend strongly on the functional, and whose real carriers often hop as small polarons, while in our tests the electrons' masses of 12 semiconductors were 8% off HSE06's."}, "notes": ["The distance to the next band is the least at one k-point, among the states within 0.1 eV of the edge.", "The remaining notes are on the crystal's structure and ground state.", "The gap of an oxide of Zn, Cd, In or tetravalent Sn in r²SCAN is often half the real one."], "values": {"electron_mass_mₑ": 0.23, "electron_density_of_states_mass_mₑ": 0.23, "effective_density_of_conduction_states_at_300_K_per_cm3": 2.7e+18, "conduction_bottom_at": "Γ", "distance_to_the_next_conduction_band_eV": 4.3, "hole_mass_mₑ": 13, "hole_density_of_states_mass_mₑ": 43, "effective_density_of_valence_states_at_300_K_per_cm3": 7.1e+21, "valence_top_at": "Γ", "distance_to_the_next_valence_band_eV": 0.0}, "structure": {"cell": {"a": 9.034}, "sites": [["Li", "4a", 0, 0, 0], ["In", "4c", 0.25, 0.25, 0.25], ["In", "16e", 0.6283, 0.6283, 0.6283], ["O", "16e", 0.384, 0.384, 0.384], ["O", "16e", 0.8669, 0.8669, 0.8669]], "relaxed_in": "r²SCAN", "starting_structure": "a calculated one from the Alexandria database"}, "ground_state": {"method": "r²SCAN", "program": "dft", "energy_above_hull_meV_per_atom": 56, "magnetic_order": "none"}, "notes_on_the_results": {"notes": ["Three bands meet at the valence top, to within 5 meV."]}, "run_times": {"this_property": ["r²SCAN single point with band energies, 3 runs (14 atoms, 4×4×4 k-mesh): from 11 s (bands at 20 k-points) to 14 s (bands at 24 k-points) on 4 vCPUs (Intel Xeon), summing to 37 s.", "r²SCAN single point with band energies, 4 runs (14 atoms, 4×4×4 k-mesh): from 17 s (bands at 219 k-points) to 30 s (bands at 320 k-points) on 16 vCPUs (Intel Xeon), summing to 84 s.", "BoltzTraP2, band interpolation and Boltzmann transport (14 atoms, 9 bands, 347 irreducible k-points): 18 s on 4 vCPUs (Intel Xeon).", "Together these used 26 vCPU-minutes."]}}